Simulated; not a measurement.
{"formula": "WO3", "space_group": "Pbcn", "property": "refractive index and optical absorption", "method": {"name": "r²SCAN by independent particles, moved to HSE06's gap, without excitons, local fields, phonons or spin–orbit coupling", "program": "dft", "known_error": "In our tests on 54 crystals with direct gaps over 1.2 eV, it missed the refractive index measured below the gap by 3% on average, while Abbe numbers were about a quarter too high, and absorption near the edge was often only half the measured."}, "notes": ["If p, d or f levels of W form a band edge, spin–orbit coupling mixes them, which can brighten a weak or forbidden transition, though not one that parity forbids, and can shrink the spread between polarisations.", "The onsets share the error of HSE06's gap. In our tests on 25 oxides of early transition metals to which it gave 2 to 4 eV, HSE06 missed the measured gap, mostly an edge of absorption, by 0.4 eV on average, and was usually too wide.", "The remaining notes are on the crystal's structure and ground state.", "A measured crystal that otherwise matches it is reported with a distortion to a lower symmetry, which the calculated one lacks.", "The gap in r²SCAN is typically 20 to 30% too narrow, by our tests."], "caution": "Some of these results are doubtful; see the notes after them.", "values": {"refractive_index_at_long_wavelengths": 2.27, "electronic_permittivity": 5.16, "refractive_index_at_589_nm": 2.38, "refractive_index_at_589_nm_by_polarisation": {"along a": 2.47, "along b": 2.31, "along c": 2.36}, "birefringence_at_long_wavelengths": 0.116, "birefringence_at_589_nm": 0.164, "abbe_number": 15, "onset_of_direct_absorption_at_1_per_μm_eV": 3.58, "onset_above_band_gap_eV": 0.68, "onset_of_direct_absorption_at_10_per_μm_eV": 3.84, "direct_absorption_at_589_nm_per_μm": 0, "efficiency_of_an_ideal_solar_cell_0.5_μm_thick_by_direct_absorption_percent": 1.9}, "measured": ["The measured optical gap is 2.75 eV, taking the transition as indirect, at an unstated temperature, from a Tauc plot of photocurrent, on a nanoporous film, for the crystal whose published structure has space group P2_1/c (Syrek et al., ACS Applied Materials & Interfaces, 2024).", "A measured optical gap includes the effect of vibrations, which usually narrow it, by as much as 1 eV in the widest gaps. The exciton's binding lowers it too, and only some calculations include that. It can lie above a calculated one where the gap is indirect or forbidden, or where it is read from a Tauc plot, which depends on the kind of transition that is assumed.", "Measured on WO3 (P21/c): electronic permittivity 5 (300 K).", "Measured on WO3 (P21/c): refractive index 2.5 (single crystal, 298 K, mean of principal indices, modified Chaulnes method).", "Measured on WO3 (P21/c): refractive index 2.3.", "Measured on WO3 (P21/c): size of the birefringence 0.42 (single crystal, 298 K, maximum birefringence, modified Chaulnes method)."], "structure": {"cell": {"a": 7.338, "b": 7.769, "c": 7.58}, "sites": [["W", "8d", 0.2482, 0.2181, 0.0279], ["O", "8d", 0.0004, 0.2206, 0.9655], ["O", "8d", 0.2144, 0.2424, 0.2594], ["O", "8d", 0.2181, 0.4948, 0.0122]], "relaxed_in": "r²SCAN", "starting_structure": "a calculated one from the Materials Project"}, "ground_state": {"method": "r²SCAN", "program": "dft", "energy_above_hull_meV_per_atom": 0, "magnetic_order": "none"}, "notes_on_the_results": {"notes": ["Every transition is moved up by 0.89 eV, which makes the least direct gap 2.90 eV, as in HSE06. That is also its band gap.", "The transition across r²SCAN's least direct gap, at Γ, is forbidden or nearly so: its Kane energy 2|p|²/m is under 0.01 eV. The first transition at that point whose mean Kane energy is 1 eV or more lies 0.77 eV higher.", "Direct absorption that is under 1 per μm, but can still matter in a thick piece, begins at the least direct gap of 2.90 eV.", "Some polarisation reaches 1 per μm at 3.41 eV, and at 3.88 eV all of them do, a spread of 0.47 eV. By axis, it is first reached at 3.41 eV along a, 3.88 eV along b and 3.74 eV along c.", "Up to 10 eV, the mean ε₂, smoothed, has peaks of 7.7 at 6.4 eV and 3.2 at 9.0 eV.", "Sunlight (AM1.5G) offers 2.4 mA/cm² above the band gap of 2.90 eV, of which a film 500 nm thick on a mirror, with no reflection at its front, absorbs 0.8. With only the radiative loss of a perfect absorber with that gap, a film's efficiency would be 1.9%.", "Spin–orbit coupling, which is left out, narrows the least direct gap by 0.07 eV, and may move the onsets by as much."]}, "run_times": {"this_property": ["HSE06 single point with band energies (32 atoms, 3×3×3 k-mesh, bands at 5 k-points): 42 s on 16 vCPUs (AMD EPYC).", "r²SCAN single point with independent-particle optics, 2 runs (32 atoms, 36 k-points): 25 s (1 k-point for the optics, 85 empty bands) and 12 min (134 empty bands) on 4 vCPUs (AMD EPYC).", "Together these used 61 vCPU-minutes."]}}